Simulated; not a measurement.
{"formula": "TiFeCuGa", "space_group": "F-43m", "property": "plasma frequency and Fermi velocity", "method": {"name": "r²SCAN", "program": "The DFT code and BoltzTraP2 26.3.1", "known_error": "In our tests on 28 metals, its plasma frequencies missed the measured ones by 13% in the median and were mostly too high, most of all in the magnets Fe and FeSn, at 1.7 and 2.6 times the measured."}, "notes": ["BoltzTraP2 interpolated the bands from 189 irreducible k-points. The sums over the Fermi surface are at 300 K, without spin–orbit coupling, averaged over magnetic domains. The plasma frequency is Drude's, unscreened. All electrons are taken to have one mean free path λ, which isn't calculated. Correlations that make electrons heavier are left out.", "These are the figures of the magnetic order that is given, and can change much with that order.", "The remaining notes are on the crystal's structure and ground state.", "r²SCAN puts the magnetic metals Cr, Fe and Co too low in energy beside many of their compounds, so one that has been made can seem unstable, most of all where that element is among its competing phases.", "r²SCAN can give a metal moments that are too large, or that the real one lacks, and can choose the wrong order."], "caution": "The crystal's structure or ground state is in some doubt; see the notes after the results.", "values": {"plasma_frequency_eV": 3.76, "rms_fermi_velocity_1e5_m_per_s": 3.54, "resistivity_times_mean_free_path_1e-16_ohm_m2": 13.2}, "structure": {"cell": {"a": 5.944}, "sites": [["Ti", "4a", 0, 0, 0], ["Fe", "4c", 0.25, 0.25, 0.25], ["Cu", "4d", 0.75, 0.75, 0.75], ["Ga", "4b", 0.5, 0.5, 0.5]], "relaxed_in": "r²SCAN", "starting_structure": "a calculated one from the Open Quantum Materials Database"}, "ground_state": {"method": "r²SCAN", "program": "dft", "energy_above_hull_meV_per_atom": 64, "magnetic_order": "antiferromagnetic"}, "notes_on_the_results": {"notes": ["On their own k-mesh, these sums have 0.57 states per eV and atom at the Fermi level.", "The remaining notes are on the crystal's structure and ground state.", "In its magnetic order, a distortion strains the crystal by up to 0.3%, which is averaged out in the structure that is given."]}, "run_times": {"this_property": ["r²SCAN single point with band energies, 3 runs (8 atoms, 810 k-points, spin-polarised): from 24 s (bands at 84 k-points) to 52 s (bands at 320 k-points) on 16 vCPUs (Intel Xeon), summing to 1.9 min.", "BoltzTraP2, band interpolation and Boltzmann transport, 2 runs (8 atoms, 8 bands): 4 s (84 irreducible k-points) and 4 s (189 irreducible k-points) on 4 vCPUs (AMD EPYC).", "Together these used 30 vCPU-minutes."]}}